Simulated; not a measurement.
{"fragment": "tmeda", "formula": "C6H16N2", "abbreviations": {"tmeda": "tetramethylethylenediamine, C6H16N2"}, "face": "Co(0001)", "about": "Part of a network of reactions for the thermal atomic layer deposition of Co on itself. The slab was cut from the crystal at rev-vdW-DF2's lattice (a = 2.478, c = 4.003 Å), and is 6.0 Å thick, with its lowest 50% of atoms held. It's a magnet in rev-vdW-DF2, with up to 1.7 μB on an atom, and the learned potentials that proposed its structures take no spin. In rev-vdW-DF2's tests of this slab with Cl, CO and an adatom, a finer k-mesh than the energies' moved an energy of adsorption by up to 0.02 eV (1.2%), a wider cell (where the site was the same) by 0.01 eV (0.7%), and more held layers by 0.02 eV (0.9%), where the percentages are of those energies' mean size. r²SCAN+rVV10 makes the clean slab a stronger magnet than rev-vdW-DF2 does (1.80 μB an atom against 1.67), and can stand apart on it: counted from CH₄ and H₂, it puts a C atom 0.67 eV higher, against at most 0.13 on the pure metals without spin.", "method": "Plane-wave PAW DFT. rev-vdW-DF2 made the structures and vibrations, from starts that learned potentials proposed, and r²SCAN+rVV10, optB88-vdW and RPBE are single points on those structures. optB88-vdW is close kin to rev-vdW-DF2, so their agreement shows little, and RPBE has no dispersion, so it binds large fragments too weakly. A star marks what is adsorbed. Each fragment is alone in its cell on a clean face, where a film that grows is crowded and rough. Energies are electronic, with no zero-point energy unless they say so. The slab is Co64, with its lowest 32 atoms held, in a cell of 0.85 nm² by 22.5 Å, with a dipole correction. Its k-mesh is 2×2 shifted for structures and 3×3 shifted for energies, which are extrapolated from a Gaussian smearing of 0.2 eV. Each energy had a search for lower electronic states. rev-vdW-DF2's also tested for a magnet, and the other methods have spin only where it found one. Free molecules and solids were relaxed in rev-vdW-DF2 too, in cells and meshes of their own, and each method has one cutoff for them and the slab. Atoms count as bonded within 1.22 times the sum of their covalent radii plus 0.1 Å, and hollows of different stacking aren't told apart. Wavenumbers are with the slab held still, so by the reduced mass the stretch of a bond to one of its atoms is too low, by up to about half where that atom is much the lighter.", "search": "The learned potential PET-MAD relaxed 112 starts, which were made by docking it at random sites. It then tried 96 changes to the lowest. Another learned potential relaxed 144 more starts. DFT relaxed 4 of the proposed structures.", "known_errors": ["Against 9 binding energies of H, O and small molecules on Ru, Rh and Ir, derived from measurements, the mean absolute error was 0.33 eV (29% of the mean size) in rev-vdW-DF2, 0.49 (43%) in r²SCAN+rVV10, 0.33 (29%) in optB88-vdW and 0.29 (25%) in RPBE. In rev-vdW-DF2, all of them were too strong. RPBE's error is mostly that of NH₃ and two alkanes, which it binds too weakly or not at all. In rev-vdW-DF2, 7 differences between them of over 0.2 eV (0.61 on average) were 25% off, and 100% had the right sign. So rev-vdW-DF2 missed our pass mark (0.2 eV and 25%, with differences under 50% off and 85% right in sign). Trends between faces are barely tested. No measured case had a halogen, a precursor or a large ligand, or was on Mo or a compound.", "A random 75 early fragments were searched again, about three times as hard and from another seed. In rev-vdW-DF2 that found a state over 0.1 eV lower (3% of a mean formation energy) in 6 of them, by at most 0.8 eV. The larger ones among them had had about 50 to 65 starts on PET-MAD, where later ones have 112."], "first_starts_that_became_something_else_on_PET-MAD": {"CH3N(CH3)CH2CHN(CH3)CH3* + H*": 3}, "adsorption_energy_eV": {"reaction": "tmeda(g) → tmeda*", "rev-vdW-DF2": -1.45, "r²SCAN+rVV10": -1.78, "optB88-vdW": -1.58, "RPBE": 0.56, "range": "2.34 eV, 174% of their mean size (0.33 eV without RPBE)", "signs": "differ, but only by RPBE's"}, "formation_energy_eV": {"reaction": "6 CH4(g) + 2 NH3(g) → tmeda* + 7 H2(g)", "rev-vdW-DF2": 4.3, "r²SCAN+rVV10": 4.7, "optB88-vdW": 4.13, "RPBE": 7.72, "range": "3.59 eV, 69% of their mean size (0.57 eV without RPBE)", "signs": "agree"}, "desorption": {"about": "Whole, by detailed balance with an ideal gas, assuming that every collision sticks with no barrier, on 15 sites a nm². It may react sooner. The adsorbate's atoms vibrate harmonically on a rigid slab, with imaginary modes and those under 50 cm⁻¹ raised to that, which understates the entropy of what is loosely bound.", "°C": [200, 300, 400], "rev-vdW-DF2_zero_point_change_on_adsorbing_eV": 0.04, "free_energy_of_adsorption_at_10_Pa_eV": {"rev-vdW-DF2": [0.04, 0.34, 0.64], "r²SCAN+rVV10": [-0.29, 0.01, 0.31], "optB88-vdW": [-0.08, 0.22, 0.51]}, "log10_rate_constant_per_s": {"rev-vdW-DF2": [4.3, 6.9, 8.6], "r²SCAN+rVV10": [0.8, 3.9, 6.1], "optB88-vdW": [3.0, 5.7, 7.7], "range": [3.5, 3.0, 2.5]}, "unbound_at_this_structure_or_too_weakly_bound_for_a_rate_in": ["RPBE"]}, "in_rev-vdW-DF2": {"bonded": "N to 1 Co (×2)", "bonds_to_the_slab_Å": {"N5–Co(s)": [2.28], "N16–Co(s)": [2.29]}, "own_bonds_Å": {"C1–N5": 1.48, "N5–C6": 1.48, "N5–C10": 1.49, "C10–C13": 1.53, "C13–N16": 1.49, "N16–C17": 1.48, "N16–C21": 1.48}, "bader_charge_e": 0.01, "bader_charges_e": {"C1": 0.29, "N5": -0.92, "C6": 0.28, "C10": 0.28, "C13": 0.28, "N16": -0.92, "C17": 0.29, "C21": 0.28}, "work_function_eV": {"clean": 5.21, "with_it": 3.25}, "d_band_centre_of_the_bonded_atoms_when_clean_eV": -1.39, "moment_of_the_cell_μB": {"clean": 106.89, "with_it": 106.51}, "largest_move_of_a_slab_atom_Å": 0.18, "wavenumbers_cm-1": "69 71 75 124 141 149 184 198 200 260 285 299 312 340 345 347 425 439 449 485 509 778 801 851 967 968 1003 1008 1031 1057 1074 1088 1117 1127 1152 1163 1216 1219 1248 1269 1326 1364 1376 1382 1403 1406 1408 1411 1417 1419 1420 1434 1435 1437 1444 1450 2785 2790 2845 2848 2854 2863 2863 2877 2941 2942 2983 2984 2986 2987 3020 3020", "poses_and_their_eV_above_it_on_the_structures_mesh": [["N to 1 Co (×2)", 0.0], ["N to 1 Co", 0.15], ["no bond to the slab", 0.26]], "structure_Å": "C1 0.00 0.00 3.12; H2 1.01 -0.36 2.88; H3 -0.14 -0.03 4.22; H4 -0.09 1.03 2.76; N5 -0.98 -0.88 2.45; C6 -0.73 -2.26 2.90; H7 -0.79 -2.32 4.01; H8 0.27 -2.58 2.58; H9 -1.48 -2.94 2.47; C10 -2.38 -0.54 2.83; H11 -2.58 -0.96 3.84; H12 -3.04 -1.10 2.13; C13 -2.71 0.95 2.83; H14 -2.05 1.51 2.13; H15 -2.52 1.36 3.84; N16 -4.11 1.28 2.44; C17 -5.09 0.41 3.12; H18 -6.10 0.76 2.87; H19 -5.00 -0.63 2.76; H20 -4.96 0.44 4.22; C21 -4.36 2.67 2.90; H22 -4.29 2.72 4.01; H23 -3.61 3.35 2.46; H24 -5.36 2.99 2.57; Co(s) -0.70 -0.85 0.18; Co(s) -4.38 1.26 0.18"}, "run_times": ["a search for a fragment's poses with the learned potential PET-MAD (88 atoms): 1,132 s on 16 vCPUs (Intel Xeon).", "relaxations with a learned potential, and not DFT (88 atoms): 38 s on one shared H100.", "rev-vdW-DF2 relaxation of a slab, 5 runs (64 to 88 atoms): 82 to 557 s each on 16 vCPUs (AMD EPYC, Intel Xeon).", "rev-vdW-DF2 single point on a slab, with a search for lower electronic states, 3 runs (64 to 88 atoms): 138 to 294 s each on 16 vCPUs (AMD EPYC, Intel Xeon).", "r²SCAN+rVV10 single point on a slab, with a search for lower electronic states, 2 runs (64 to 88 atoms): 241 to 269 s each on 16 vCPUs (AMD EPYC).", "optB88-vdW single point on a slab, with a search for lower electronic states, 2 runs (64 to 88 atoms): 277 to 281 s each on 16 vCPUs (Intel Xeon).", "RPBE single point on a slab, with a search for lower electronic states, 2 runs (64 to 88 atoms): 124 to 129 s each on 16 vCPUs (AMD EPYC).", "rev-vdW-DF2 force constants of an adsorbate by finite differences in the DFT code, 4 runs (88 atoms): 714 to 1,360 s each on 16 vCPUs (AMD EPYC, Intel Xeon)."]}